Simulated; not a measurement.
{"formula": "Hf4Fe4Ge7", "space_group": "I4/mmm", "property": "magnetic ground state among collinear orders", "method": {"name": "r²SCAN", "program": "dft", "known_error": "On metals of V to Ni other than oxides and halides in our tests, it told rightly whether a magnet has a net moment or is an antiferromagnet in 82 of 96, made strong magnets' net moments 14% too large on average, and gave moments to 13 of 22 that have no magnetic order. Its competing phases and elements may have used any of our builds. Put on one zero, their energies agreed within 0.13 meV per atom in nine of ten, but about one magnetic run in fifty ended in another state."}, "notes": ["The moments are spins alone, and a site's is that within a sphere whose radius is about 0.4 of its atom's shortest bond.", "The values with spin–orbit coupling rest on a further run, with no atom moved and the spins started along c. All the others leave it out.", "r²SCAN puts the magnetic metals Cr, Fe and Co too low in energy beside many of their compounds, so one that has been made can seem unstable, most of all where that element is among its competing phases.", "Plain r²SCAN's moments in the antiferromagnetic metals that we tested were about right where the measured ones are large, but 1 to 2 μB too high where those are about 2 μB or less. Plain r²SCAN also gives moments, small or large, to many metals that have no magnetic order."], "caution": "Some of these results are doubtful; see the notes after them.", "values": {"magnetic_order": "antiferromagnetic", "kind_of_order_is_decided_in_this_method": true, "net_moment_μB_per_formula_unit": 0.0, "site_moments_μB": {"Fe": [2.24, -2.24]}, "with_spin_orbit": {"sizes_of_spin_moments_μB": {"Fe": 2.24}}, "without_it_on_the_same_k_points": {"sizes_of_spin_moments_μB": {"Fe": 2.24}}, "list_of_orders": [{"order": "the ground state's order (spins opposed in none of the Fe–Fe pairs at 2.57 Å, all at 3.86 Å and all at 3.96 Å)", "energy_meV_per_magnetic_atom": -46}, {"order": "spins opposed in none of the Fe–Fe pairs at 2.57 Å, all at 3.86 Å and half at 3.96 Å", "energy_meV_per_magnetic_atom": -35}, {"order": "spins opposed in none of the Fe–Fe pairs at 2.57 Å, all at 3.86 Å and none at 3.96 Å", "energy_meV_per_magnetic_atom": -27}, {"order": "spins opposed in none of the Fe–Fe pairs at 2.57 Å, half at 3.86 Å and half at 3.96 Å", "energy_meV_per_magnetic_atom": -23}, {"order": "parallel spins", "energy_meV_per_magnetic_atom": 0}, {"order": "spins opposed in all of the Fe–Fe pairs at 2.57 Å, all at 3.86 Å and all at 3.96 Å", "energy_meV_per_magnetic_atom": 100}]}, "structure": {"cell": {"a": 13.399, "c": 5.129}, "sites": [["Hf", "8h", 0.3635, 0.3635, 0], ["Hf", "8i", 0.1934, 0, 0], ["Fe", "16k", 0.1489, 0.6489, 0.25], ["Ge", "4e", 0, 0, 0.2498], ["Ge", "8h", 0.2043, 0.2043, 0], ["Ge", "8i", 0.4066, 0, 0], ["Ge", "8j", 0.2138, 0.5, 0]], "relaxed_in": "r²SCAN", "starting_structure": "a calculated one from the Materials Project"}, "ground_state": {"method": "r²SCAN", "program": "dft", "energy_above_hull_meV_per_atom": 10}, "notes_on_the_results": {"notes": ["By their coarse meshes of k-points, the list's energies can be several meV off.", "Spins are parallel out to 2.56 Å, and opposed in all of the Fe–Fe pairs at 3.83 Å and in all at 3.99 Å.", "This is the lowest state found from 36 collinear starts. The list's distances and energies, per Fe, are from rougher runs with fewer k-points, on the structure relaxed from parallel spins. With the two compared states relaxed and with the full k-points, this state lies 53 meV per Fe below parallel spins. The list leaves out further states, from −22 up."]}}